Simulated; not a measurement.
{"formula": "Ce6Mg23As", "space_group": "Fm-3m", "property": "vacancy", "of": {"defect": "Ce vacancy", "charge": 0}, "method": {"name": "r²SCAN supercell, relaxed in a fixed cell", "program": "dft", "known_error": "In 25 pure metals the vacancy's energy was 0.3 eV from the measured one on average and up to 1.1 eV off; no alloy or metallic compound was checked, and of magnetic compounds only two oxides, whose O vacancies were 0.3 and 0.9 eV too high."}, "notes": ["The remaining notes are on the crystal's structure and ground state.", "r²SCAN leaves the 4f electron of trivalent Ce at the Fermi level, which can make an insulator a metal. A partly filled 4f shell has several states in r²SCAN, and a calculation can end in one that is up to 0.1 eV per atom above the lowest.", "r²SCAN can give a metal moments that are too large, or that the real one lacks, and can choose the wrong order."], "caution": "The crystal's structure or ground state is in some doubt; see the notes after the results.", "structure": {"cell": {"a": 14.567}, "sites": [["Ce", "24e", 0.295, 0, 0], ["Mg", "4a", 0, 0, 0], ["Mg", "24d", 0, 0.25, 0.25], ["Mg", "32f", 0.1221, 0.1221, 0.1221], ["Mg", "32f", 0.3281, 0.3281, 0.3281], ["As", "4b", 0.5, 0.5, 0.5]], "relaxed_in": "r²SCAN", "starting_structure": "a measured one from the Crystallography Open Database"}, "values": {"formation_energy_with_its_atom_put_in_its_element_eV": null, "element_as": null, "change_of_net_moment_muB": null}, "ground_state": {"method": "r²SCAN", "program": "dft", "energy_above_hull_meV_per_atom": 0, "magnetic_order": "ferromagnetic", "kind_of_order_is_decided_in_this_method": false}, "notes_on_the_results": {"notes": ["Its energy isn't settled. With the atom put back, the supercell doesn't return to the crystal's state, but stays 0.46 eV above it. It changes the moments of atoms over 5.7 Å away by up to 2.1 μB, so the supercell has left the crystal's magnetic state. In a supercell of 60 atoms that repeats every 10.3 Å, the calculation gave 3.16 eV for the vacancy, against fcc Ce (space group Fm-3m). The cell's net moment changed by −16.89 μB. A lone vacancy's energy in this crystal may be very different, so nothing here counts as a value. A learned potential (PET-OMat) gave DFT its first guess.", "The remaining notes are on the crystal's structure and ground state.", "The magnetic order is undecided, since the lowest states are too close to rank with confidence."]}, "run_times": {"this_property": ["The learned potential PET-OMat, relaxations of a supercell with a vacancy (59 atoms, 1 defect position): 37 s on 16 vCPUs (AMD EPYC).", "r²SCAN relaxation in a fixed cell, with its SCF unconverged, 2 runs (18 k-points, spin-polarised): 34 min (59 atoms) and 60 min (60 atoms) on 16 vCPUs (Intel Xeon).", "r²SCAN relaxation in a fixed cell, 2 runs (18 k-points, spin-polarised): 81 min (59 atoms, 4 steps) and 2.0 h (60 atoms, 6 steps) on 32 vCPUs (AMD EPYC).", "r²SCAN single point, 2 runs (30 atoms, spin-polarised): 65 s (36 k-points) and 1.8 min (192 k-points) on 16 vCPUs (AMD EPYC).", "r²SCAN single point, 2 runs (59 atoms, spin-polarised): 58 min (18 k-points) and 2.5 h (96 k-points) on 32 vCPUs (Intel Xeon).", "r²SCAN single point, with its SCF unconverged, 2 runs (59 atoms, spin-polarised): 40 min (18 k-points) and 1.7 h (96 k-points) on 16 vCPUs (Intel Xeon).", "Together these used 285 vCPU-hours.", "Its runs, timed or not, include those on the perfect crystal, but not any shared ones behind its element's energy."]}}